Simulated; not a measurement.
{"formula": "BaZr2O5", "space_group": "C2/m", "property": "lattice thermal conductivity", "of": {"temperature_K": 300}, "method": {"name": "the phonons' Boltzmann equation with three-phonon, four-phonon and isotope scattering, and wave-like tunnelling between branches, on forces from r²SCAN", "program": "The DFT code, phono3py 4.13 and FourPhonon 1.3, with our own scripts for the force constants", "known_error": "In our test of r²SCAN near 300 K on 7 crystals with such strongly damped phonons, it was typically a factor of 1.4 from the measured value, and mostly too low."}, "notes": ["The crystal is taken as perfectly ordered, and any mixing of its elements on one kind of site, as in a solid solution, would usually lower the conductivity, and greatly if their masses differ widely.", "The conductivity is a mean over directions, for the perfect lattice as it is at 0 K, whether or not that survives to this temperature.", "The force constants were fitted to the forces in 70 randomly displaced supercells, with Born charges found by perturbation theory with r²SCAN.", "The strongest bonds set the cubic forces' share, which says little of a loosely held atom.", "The carriers' medians are weighted by the heat that each mode carries, and that of the free path needn't be the product of the other two. These medians follow whichever modes still carry the heat, so more scattering can raise them.", "The carriers' speed along a direction is only its part that way, and the figures that name no direction are of the mean.", "Branches are counted from the lowest at each wavevector.", "The phonons' mesh has 270 wavevectors, and a listed mode's share of the heat is that of all its equivalent wavevectors together. The modes nearest Γ also stand for the longer waves that the mesh misses, so their shares, and those of the lowest frequencies, depend on the mesh.", "Tunnelling between branches is in the conductivity, and is left out of the shares of the heat and of the medians.", "The grains' walls are taken to scatter every phonon. The values by axis within one grain have the bulk crystal's tunnelling.", "An element's sites are numbered in the order in which the structure lists them.", "Wavevectors q are in the reciprocal axes of the conventional cell.", "The remaining notes are on the crystal's structure and ground state.", "The gap in r²SCAN is typically 20 to 30% too narrow, by our tests."], "caution": "Some of these results are doubtful; see the notes after them.", "structure": {"cell": {"a": 18.38, "b": 4.127, "c": 9.874, "beta": 102.17}, "sites": [["Ba", "2a", 0, 0, 0], ["Ba", "4i", 0.1494, 0, 0.5028], ["Zr", "4i", 0.2924, 0, 0.1292], ["Zr", "4i", 0.3421, 0, 0.8159], ["Zr", "4i", 0.4624, 0, 0.2915], ["O", "2d", 0, 0.5, 0.5], ["O", "4i", 0.0379, 0, 0.7231], ["O", "4i", 0.1765, 0, 0.1629], ["O", "4i", 0.2377, 0, 0.8991], ["O", "4i", 0.2983, 0, 0.6196], ["O", "4i", 0.35, 0, 0.3198], ["O", "4i", 0.3873, 0, 0.0617], ["O", "4i", 0.4497, 0, 0.8111]], "relaxed_in": "r²SCAN", "starting_structure": "a guess, made by putting other elements into another crystal's structure, and relaxing or resizing it with learned potentials"}, "values": {"conductivity_W_per_m_K": 1.8, "conductivity_by_axis_W_per_m_K": {"a": 1.3, "b": 2.6, "c": 1.7}, "principal_conductivities_W_per_m_K": [1.2, 1.7, 2.6], "isotopically_pure_conductivity_W_per_m_K": 1.8, "conductivity_in_100_nm_grains_W_per_m_K": 1.6, "conductivity_by_axis_within_one_100_nm_grain_W_per_m_K": {"a": 1.1, "b": 2.4, "c": 1.4}, "frequency_below_which_heat_is_carried_in_100_nm_grains_cm-1": {"50%": 109, "90%": 457}, "percent_of_heat_by_the_lowest_three_branches_in_100_nm_grains": 27, "lattice_thermal_diffusivity_mm2_per_s": 0.84, "isochoric_heat_capacity_MJ_per_m3_K": 2.18, "heat_carriers": {"median_free_path_nm": 2.9, "median_speed_km_per_s": 2.5, "median_lifetime_ps": 1.7, "percent_of_heat_capacity_that_carries_half_the_heat": 2.3}, "heat_carriers_along_the_best_direction": {"median_speed_km_per_s": 2.1, "median_lifetime_ps": 0.73, "percent_of_heat_capacity_that_carries_half_the_heat": 4.5}, "heat_carriers_along_the_worst_direction": {"median_speed_km_per_s": 1.7, "median_lifetime_ps": 3.5, "percent_of_heat_capacity_that_carries_half_the_heat": 0.2}, "frequency_below_which_heat_is_carried_cm-1": {"50%": 75, "90%": 418}, "percent_of_heat_by_frequency_cm-1": {"0 to 100": 56, "100 to 200": 18, "200 to 300": 9, "300 to 400": 6, "400 to 500": 4, "500 to 600": 4, "over 600": 3}, "percent_of_heat_by_branch": {"1": 3, "2": 23, "3": 12, "4": 6, "5": 4, "6": 2, "7 to 72": 50}, "modes_that_carry_the_most_heat": [{"branch": 2, "at": "q = (0, 0, 1/5)", "equivalent_wavevectors": 2, "frequency_cm-1": 25, "speed_km_per_s": 3.6, "lifetime_ps": 43, "percent_of_heat": 6.4}, {"branch": 2, "at": "q = (1/3, 0, 0)", "equivalent_wavevectors": 2, "frequency_cm-1": 19, "speed_km_per_s": 2.9, "lifetime_ps": 72, "percent_of_heat": 6.1}, {"branch": 2, "at": "q = (1/3, 0, −1/5)", "equivalent_wavevectors": 2, "frequency_cm-1": 30, "speed_km_per_s": 3.6, "lifetime_ps": 24, "percent_of_heat": 3.4}, {"branch": 3, "at": "q = (0, 1/9, 0)", "equivalent_wavevectors": 2, "frequency_cm-1": 34, "speed_km_per_s": 3.4, "lifetime_ps": 15, "percent_of_heat": 3.0}, {"branch": 5, "at": "q = (0, 1/9, 0)", "equivalent_wavevectors": 2, "frequency_cm-1": 59, "speed_km_per_s": 5.1, "lifetime_ps": 5.5, "percent_of_heat": 2.3}, {"branch": 4, "at": "q = (0, 0, 1/5)", "equivalent_wavevectors": 2, "frequency_cm-1": 35, "speed_km_per_s": 4.9, "lifetime_ps": 8.2, "percent_of_heat": 2.3}, {"branch": 3, "at": "q = (1/3, 0, 1/5)", "equivalent_wavevectors": 2, "frequency_cm-1": 32, "speed_km_per_s": 3.0, "lifetime_ps": 24, "percent_of_heat": 2.0}, {"branch": 2, "at": "q = (1/3, 1/9, 0)", "equivalent_wavevectors": 4, "frequency_cm-1": 36, "speed_km_per_s": 3.0, "lifetime_ps": 6.8, "percent_of_heat": 1.5}], "heat_capacity_weighted_anharmonic_linewidth_percent_of_frequency": 4.9, "cubic_forces_at_classical_thermal_displacements_percent_of_harmonic": 15, "four_phonon_percent_of_heat_carrying_phonons_scattering": 14, "tunnelling_percent_of_conductivity": 34}, "ground_state": {"method": "r²SCAN", "program": "dft", "energy_above_hull_meV_per_atom": 88, "magnetic_order": "none"}, "notes_on_the_results": {"notes": ["The direction of the lowest principal value lies 8° from the normal to b and c.", "The conductivity would be 14% higher without four-phonon scattering, and unchanged in the relaxation-time approximation.", "Our own correction for the longest sound waves, which phono3py's mesh samples poorly, gives 8% of the conductivity.", "Tunnelling isn't calculated again for the mean values without four-phonon scattering, with one isotope of each element and in grains, but is held at 0.63 W/(m K).", "By the fitted force constants, the lowest optical mode at Γ is 13 cm⁻¹, moving the atoms mostly along a, with 62% of its kinetic energy on Ba (62% on Ba2), 21% on O (12% on O1) and 18% on Zr; and the lowest mode of the waves that double the cell, at q = (0, 0, 1/2), is 25 cm⁻¹, moving the atoms mostly along a, with 93% of its kinetic energy on Ba (93% on Ba2). Under 40 cm⁻¹ the fit can be off by tens of cm⁻¹, and can hide a weak instability.", "At 300 K its phonons are strongly damped. Heat then also shifts their frequencies, which is left out, and can change the value by a third or more.", "A separate calculation of its harmonic spectrum, by frozen waves, found no imaginary mode at its own wavevectors."]}, "run_times": {"this_property": ["Drawing of randomly displaced supercells: 3 s on 4 vCPUs (AMD EPYC).", "r²SCAN single point, 72 runs: from 10 s (72 atoms, 4 k-points) to 49 s (120 atoms, 2×2×2 k-mesh) on 16 vCPUs (AMD EPYC), summing to 22 min.", "r²SCAN single point, 2 runs (120 atoms, 1 k-point): 23 to 26 s each on 4 vCPUs (AMD EPYC).", "r²SCAN DFPT permittivity and Born charges with their ground state (24 atoms, 24 k-points, further k-points of its own for the field's response): 23 s on 16 vCPUs (AMD EPYC).", "phono3py and FourPhonon, phonon Boltzmann transport with three-phonon scattering and randomly sampled four-phonon processes, after a fit of force constants to given forces (24 atoms, 270 three-phonon q-points): 7.3 min on 16 vCPUs (AMD EPYC).", "Together these used 8.0 vCPU-hours."]}}